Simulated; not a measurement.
{"formula": "Ba4HgI5", "space_group": "Immm", "property": "relaxed structure and formation energy", "method": {"name": "r²SCAN+rVV10", "program": "dft"}, "notes": ["The values with spin–orbit coupling rest on a further run, with no atom moved and the spins started along c. All the others leave it out.", "The hull is built from a list of measured and predicted phases of these elements, in the same method. Most of those were relaxed by a learned potential and then loosely by DFT, which in a few left the potential's cell as it was.", "A label such as Ba1 counts that element's sites, in the structure's order.", "The formation energy is relative to bcc Ba, solid Hg and solid I₂.", "Our list of phases has no other structure of this formula, so none was compared.", "Its gap is called direct or indirect in the zone of the magnetic cell, which is twice as large as the crystal's primitive cell and folds its bands.", "r²SCAN+rVV10 can choose the wrong magnetic order, or give one to a crystal that really has none."], "caution": "Some of these results are doubtful; see the notes after them.", "structure": {"cell": {"a": 5.075, "b": 9.355, "c": 19.995}, "sites": [["Ba", "4g", 0, 0.2571, 0], ["Ba", "4i", 0, 0, 0.3204], ["Hg", "2c", 0.5, 0.5, 0], ["I", "2b", 0, 0.5, 0.5], ["I", "8l", 0, 0.2371, 0.1713]], "relaxed_in": "r²SCAN+rVV10", "before_relaxation": {"source": "a calculated one from the Alexandria database", "space_group": "C2/m", "cell": {"a": 22.052, "b": 4.968, "c": 10.217, "beta": 107.27}, "sites": [["Ba", "4i", 0.1658, 0, 0.1152], ["Ba", "4i", 0.4986, 0, 0.7541], ["Hg", "2a", 0, 0, 0], ["I", "2c", 0, 0, 0.5], ["I", "4i", 0.3314, 0, 0.1326], ["I", "4i", 0.3325, 0, 0.6491]]}}, "values": {"formation_energy_eV_per_atom": -1.626, "energy_above_hull_meV_per_atom": 72, "cohesive_energy_eV_per_atom": 3.32, "band_gap_eV": 0.29, "gap_is_direct": true, "least_direct_gap_eV": 0.29, "density_g_per_cm3": 4.84, "volume_Å3_per_atom": 47.46, "magnetic_order": "antiferromagnetic", "kind_of_order_is_decided_in_this_method": true, "net_moment_μB_per_formula_unit": 0.0, "formation_energy_with_spin_orbit_eV_per_atom": -1.627, "band_gap_with_spin_orbit_eV": 0.31, "dimensions_of_bonding": 3, "is_polar": false, "nearest_neighbours_Å": {"Ba–Hg": 3.41, "Ba–I": 3.43}, "neighbours": {"Ba1": "2 Hg at 3.41 Å and 4 I (2 at 3.43 and 2 at 3.50 Å)", "Ba2": "6 I (4 at 3.54 and 2 at 3.72 Å) and 1 Hg at 3.59 Å [distorted BaI₆ trigonal prism]", "Hg": "6 Ba (4 at 3.41 and 2 at 3.59 Å) [octahedron, angles 84 to 96°]", "I1": "4 Ba at 3.50 Å", "I2": "4 Ba (1 at 3.43, 2 at 3.54 and 1 at 3.72 Å)"}, "lowest_mixture_of_other_formulas": [{"formula": "BaI2", "space_group": "Pnma", "share_of_atoms": 0.75, "formation_energy_eV_per_atom": -2.096, "structure_is_from": "the Materials Project"}, {"formula": "Ba2Hg", "space_group": "I4/mmm", "share_of_atoms": 0.15, "formation_energy_eV_per_atom": -0.437, "structure_is_from": "the Materials Project"}, {"formula": "BaHg", "space_group": "Pm-3m", "share_of_atoms": 0.1, "formation_energy_eV_per_atom": -0.605, "structure_is_from": "the Materials Project"}], "energy_above_that_mixture_meV_per_atom": 72}, "notes_on_the_results": {"notes": ["DFT reaches this structure both by itself and after a learned potential has taken the relaxation's first steps. No distortion of lower symmetry was looked for, except any that an order of spins or orbitals brings, so the crystal may be unstable against one.", "The crystal's relaxation began in space group C2/m with 10 atoms in the primitive cell, and ended within 0.03 Å of the higher symmetry of space group Immm.", "Through its 4 I, Ba1 shares an edge with 1 Ba, and corners with 10 Ba (Ba–I–Ba 91 to 180°). Through its 6 I, Ba2 shares edges with 6 Ba, and corners with 6 Ba (Ba–I–Ba 91 to 146°). That count leaves out Hg.", "Spin–orbit coupling changes the gap by at most a third, and on average narrows the direct gaps by under a third of the least one, so the bands are taken not to be inverted by it. Its band edges weren't searched for again with spin–orbit coupling, so its gap with that may be too wide.", "In r²SCAN+rVV10, a gap as narrow as this crystal's is often half the real one, or less."], "on_the_method": {"known_error": "On compounds with a large volume per atom in our tests, it missed measured formation enthalpies by 0.06 eV per atom and volumes by 1.7% on average. Its competing phases and elements may have used any of our builds. Put on one zero, their energies agreed within 0.13 meV per atom in nine of ten, but about one magnetic run in fifty ended in another state."}}, "run_times": {"relaxation_and_ground_state": ["The learned potential PET-MAD, first guess at the structure, which DFT may not use (10 atoms): 14 s on 4 vCPUs (AMD EPYC).", "r²SCAN+rVV10 single point, 3 runs (10 atoms): from 13 s (48 k-points, light settings) to 38 s (20 k-points, spin-polarised) on 4 vCPUs, summing to 79 s.", "r²SCAN+rVV10 single point, 13 runs (spin-polarised, light settings): from 11 s (20 atoms, 24 k-points) to 28 s (20 atoms, 18 k-points) on 16 vCPUs, summing to 4.4 min.", "r²SCAN+rVV10 relaxation, 9 runs (spin-polarised): from 17 s (10 atoms, 36 k-points, 5 steps) to 2.1 min (10 atoms, 80 k-points, 13 steps) on 16 vCPUs, summing to 9.4 min.", "r²SCAN+rVV10 single point with band energies, 4 runs (20 atoms, spin-polarised): from 63 s (3×3×3 k-mesh, bands at 11 k-points) to 3.1 min (4×4×4 k-mesh, bands at 52 k-points) on 16 vCPUs (Intel Xeon), summing to 10 min.", "r²SCAN+rVV10+SOC single point with band energies (20 atoms, 3×3×3 k-mesh, bands at 11 k-points): 3.7 min on 16 vCPUs (Intel Xeon).", "Together these used 7.5 vCPU-hours."]}}